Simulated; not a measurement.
{"formula": "Er3CuSiS7", "space_group": "P6_3", "property": "electric field gradients and quadrupole couplings", "method": {"name": "r²SCAN", "program": "our DFT code", "known_error": "In our tests on 74 crystals, 83 quadrupole couplings of various elements lay typically 10% from the measured ones, and within 25% four times in five, though small ones can be far off."}, "notes": ["The gradients are for atoms at rest. Vzz is the tensor's principal value of largest size. A coupling is the size of eQVzz/h, for the isotope's tabulated quadrupole moment Q (Stone, IAEA, INDC(NDS)-0833, 2021). A site's number counts its element's sites in the structure's order.", "Any hyperfine field from the 4f moments of Er is left out.", "The remaining notes are on the crystal's structure and ground state.", "Er is calculated as trivalent, with its 4f electrons held in the core, so their moment and levels are left out. Its PAW file is pslibrary's, regenerated with an added f projector that was set by agreement with VASP.", "r²SCAN puts Cu's and Ag's filled d levels too high, so such a compound's gap is typically 0.6 to 1.1 eV too narrow, and can close."], "caution": "Some of these results are doubtful; see the notes after them.", "structure": {"cell": {"a": 9.769, "c": 5.693}, "sites": [["Er", "6c", 0.1323, 0.358, 0], ["Cu", "2a", 0, 0, 0.4436], ["Si", "2b", "1/3", "2/3", 0.5891], ["S", "2b", "1/3", "2/3", 0.2196], ["S", "6c", 0.0982, 0.259, 0.4634], ["S", "6c", 0.1048, 0.581, 0.7393]], "relaxed_in": "r²SCAN", "starting_structure": "a calculated one from the Materials Project"}, "values": {"sites": {"Er": {"Vzz_1e21_V_per_m2": null}, "Cu": {"Vzz_1e21_V_per_m2": 9.48, "asymmetry": 0.0, "Vzz_axis": "along c", "isotope": "63Cu", "quadrupole_coupling_size_MHz": 50.5, "highest_NQR_line_MHz": 25.2}, "Si": {"Vzz_1e21_V_per_m2": -0.85, "asymmetry": 0.0}, "S1": {"Vzz_1e21_V_per_m2": 9.53, "asymmetry": 0.0, "isotope": "33S", "quadrupole_coupling_size_MHz": 16.0, "highest_NQR_line_MHz": 7.99}, "S2": {"Vzz_1e21_V_per_m2": 2.46, "asymmetry": 0.96, "isotope": "33S", "quadrupole_coupling_size_MHz": 4.12, "highest_NQR_line_MHz": 2.36}, "S3": {"Vzz_1e21_V_per_m2": 9.68, "asymmetry": 0.15, "isotope": "33S", "quadrupole_coupling_size_MHz": 16.2, "highest_NQR_line_MHz": 8.15}}}, "ground_state": {"method": "r²SCAN", "program": "our DFT code", "energy_above_hull_meV_per_atom": 0, "magnetic_order_without_4f_moments": "none"}, "notes_on_the_results": {"notes": ["In 10²¹ V/m², Vzz comes out as −11.7 (asymmetry 0.64) at Er. That isn't given as a value, since the 4f electrons are frozen as a round shell, which leaves out their own gradient.", "By Löwdin's projections, Cu's d orbitals hold 9.74 electrons, and dxy + dx²−y² − (dxz + dyz)/2 − dz² is −0.10, with z along the axis of Vzz. These counts move charge from anions to cations, so they compare only between sites with like neighbours, and to about 0.03 electron. A positive imbalance makes Vzz more positive, but uneven p orbitals, which aren't counted, often outweigh it.", "Where the asymmetry is near 1, Vzz's sign and axis say little."]}, "run_times": {"this_property": ["Our DFT code, r²SCAN single point with electric field gradients (24 atoms, 112 k-points): 14 s on 16 vCPUs (AMD EPYC).", "Our DFT code, r²SCAN single point (24 atoms, 112 k-points): 18 s on 16 vCPUs (AMD EPYC).", "Together these used 8.5 vCPU-minutes."]}}